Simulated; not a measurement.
{"formula": "ScAsS3", "space_group": "Pnma", "property": "electric field gradients and quadrupole couplings", "method": {"name": "r²SCAN+rVV10", "program": "dft", "known_error": "In our tests on 74 crystals, 83 quadrupole couplings of various elements lay typically 10% from the measured ones, and within 25% four times in five, though small ones can be far off."}, "notes": ["The gradients are for atoms at rest. Vzz is the tensor's principal value of largest size. A coupling is the size of eQVzz/h, for the isotope's tabulated quadrupole moment Q (Stone, IAEA, INDC(NDS)-0833, 2021). A site's number counts its element's sites in the structure's order."], "caution": "Some of these results are doubtful; see the notes after them.", "structure": {"cell": {"a": 9.532, "b": 3.614, "c": 12.889}, "sites": [["Sc", "4c", 0.1503, 0.25, 0.0364], ["As", "4c", 0.0607, 0.25, 0.639], ["S", "4c", 0.1624, 0.25, 0.478], ["S", "4c", 0.304, 0.25, 0.2062], ["S", "4c", 0.4926, 0.25, 0.6183]], "relaxed_in": "r²SCAN+rVV10", "starting_structure": "a calculated one from the Alexandria database"}, "values": {"sites": {"Sc": {"Vzz_1e21_V_per_m2": -0.47, "asymmetry": 0.68, "isotope": "45Sc", "quadrupole_coupling_size_MHz": 2.51, "highest_NQR_line_MHz": 0.511}, "As": {"Vzz_1e21_V_per_m2": -13.7, "asymmetry": 0.06, "Vzz_axis": "at 42° to its shortest bond (to S)", "isotope": "75As", "quadrupole_coupling_size_MHz": 103, "highest_NQR_line_MHz": 51.6}, "S1": {"Vzz_1e21_V_per_m2": 14.3, "asymmetry": 0.26, "isotope": "33S", "quadrupole_coupling_size_MHz": 24.0, "highest_NQR_line_MHz": 12.1}, "S2": {"Vzz_1e21_V_per_m2": -17.8, "asymmetry": 0.55, "isotope": "33S", "quadrupole_coupling_size_MHz": 29.8, "highest_NQR_line_MHz": 15.6}, "S3": {"Vzz_1e21_V_per_m2": 1.39, "asymmetry": 0.86, "isotope": "33S", "quadrupole_coupling_size_MHz": 2.33, "highest_NQR_line_MHz": 1.3}}}, "ground_state": {"method": "r²SCAN+rVV10", "program": "dft", "energy_above_hull_meV_per_atom": 48, "magnetic_order": "none"}, "notes_on_the_results": {"notes": ["Among the atoms of As, Vzz lies along 2 different directions.", "By Löwdin's projections, As's p orbital along the axis of Vzz holds 1.00 electrons, and the two across it 0.80 each on average. These counts move charge from anions to cations, so they compare only between sites with like neighbours, and to about 0.03 electron. In our tests an imbalance of under 0.2 electron followed the gradient poorly.", "Where the asymmetry is near 1, Vzz's sign and axis say little.", "The remaining notes are on the crystal's structure and ground state.", "At its size, the gap in r²SCAN+rVV10 is typically 20 to 40% too narrow, by our tests, and can be under half the real one."]}, "run_times": {"this_property": ["r²SCAN+rVV10 single point with electric field gradients (20 atoms, 84 k-points): 9 s on 16 vCPUs (AMD EPYC).", "r²SCAN+rVV10 single point (20 atoms, 84 k-points): 12 s on 16 vCPUs (AMD EPYC).", "Together these used 5.6 vCPU-minutes."]}}